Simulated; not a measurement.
{"material": "amorphous HfSiO₄ on SiGe", "family": "amorphous insulators on silicon, germanium and other cubic channels", "design": {"channel": "SiGe", "host": "Si", "guest": "Hf", "share": 0.5, "nitrogen": 0}, "what": "one cell of amorphous HfSiO₄", "formula": "Hf18O72Si18", "method": "Quenched from the melt with the learned potential PET-MAD, which also gave the vibrations, and relaxed with its cell in r²SCAN (our DFT code). The gap with vibrations is from one snapshot, so its difference from the gap at rest is noisy. A gap is at Γ. It passes over one filled level for every 20 anions, and up to as many empty ones that are spread over fewer than ten atoms. The optical permittivity is from r²SCAN in VASP.", "check_against_measurements": {"summary": "This method failed its check, against internal photoemission from one group on 12 channels and photoemission from seven groups on silicon. Between channels, a change in the insulator's conduction edge over the channel's valence edge was 0.68 eV off (root mean square), where 0.5 was allowed and predicting no change gives 0.70. A change of insulator was 0.69 eV off for electrons, against 0.64, and 0.87 for holes, against 0.92. Without silica, both were about twice as far off as predicting no change. Against internal photoemission, the conduction edges of insulators other than silica lay 0.5 eV too low on silicon, on average, and 0.5 eV too high on germanium. Barriers for holes were 0.7 eV too high on average, and Al₂O₃'s and HfO₂'s on silicon 0.9 to 2.3 eV too high. Nine of the alloy channels weren't compared, SiGe among them. The channel's gap, which the barrier for electrons subtracts, is unchecked, as are the density, the permittivity and the bonds.", "properties": {}}, "caveats": ["By our own rule, a cell is partly crystallised if its cations' strongest Bragg peak is over half a perfect crystal's. Glassy ones have 0.15 to 0.4 of it, and some lie between.", "The hybrid's gaps of these glasses can miss those of real films by about 2 eV either way. Silica's is 9.9 eV against a measured 8.9 (Afanas'ev and Stesmans, 2000)."], "quench_ps": 13.8, "partly_crystallised": false, "density_g_cm3": 4.892, "optical_permittivity_zz": 2.785, "gap_ev": {"r2scan": 5.042, "hse06": 6.126, "dielectric_dependent_pbe0": 7.937, "dielectric_dependent_pbe0_with_vibrations": 7.618}, "cations": {"Hf": {"anions_around": 5.722, "median_bond_angstrom": 2.065}, "Si": {"anions_around": 4.0, "median_bond_angstrom": 1.621}}, "largest_force_left_ev_angstrom": 0.043, "structure_from_learned_potential": {"lattice_angstrom": [[11.863, 0.0, 0.0], [0.0, 11.863, 0.0], [0.0, 0.0, 11.863]], "sites_fractional": [["Hf", 0.7256, 0.6289, 0.033], ["O", 0.8948, 0.6852, 0.8234], ["O", 0.1808, 0.8261, 0.1526], ["Hf", 0.5882, 0.4806, 0.5177], ["O", 0.0187, 0.3391, 0.1037], ["O", 0.1242, 0.6575, 0.81], ["O", 0.6312, 0.0628, 0.7137], ["Si", 0.5769, 0.132, 0.1814], ["O", 0.3163, 0.248, 0.6745], ["O", 0.0701, 0.085, 0.1128], ["O", 0.7252, 0.5343, 0.8927], ["O", 0.9677, 0.4509, 0.9045], ["O", 0.4813, 0.5956, 0.4605], ["O", 0.5763, 0.8542, 0.6449], ["Si", 0.7203, 0.7651, 0.4079], ["Hf", 0.1179, 0.6565, 0.4175], ["Si", 0.9405, 0.8846, 0.3971], ["O", 0.3428, 0.5175, 0.1045], ["Hf", 0.3495, 0.5975, 0.5565], ["Si", 0.2655, 0.2069, 0.5564], ["O", 0.3135, 0.4925, 0.8642], ["Hf", 0.4134, 0.3586, 0.7597], ["Si", 0.5814, 0.1442, 0.8126], ["O", 0.1333, 0.5542, 0.0455], ["O", 0.2438, 0.7425, 0.3593], ["O", 0.4141, 0.4585, 0.6183], ["O", 0.1264, 0.3762, 0.2878], ["Si", 0.2248, 0.3883, 0.3845], ["O", 0.89, 0.9036, 0.8379], ["O", 0.7913, 0.8174, 0.6696], ["O", 0.1344, 0.3166, 0.9235], ["O", 0.1382, 0.1229, 0.3362], ["Hf", 0.3618, 0.1309, 0.9831], ["Hf", 0.505, 0.5686, 0.1599], ["O", 0.5202, 0.4983, 0.8117], ["Si", 0.1313, 0.7374, 0.7008], ["O", 0.4879, 0.1466, 0.0832], ["O", 0.289, 0.974, 0.9649], ["O", 0.5243, 0.3419, 0.4517], ["Si", 0.7655, 0.541, 0.2956], ["Hf", 0.0485, 0.9195, 0.128], ["O", 0.5527, 0.2679, 0.7647], ["Hf", 0.2622, 0.4007, 0.9979], ["Si", 0.87, 0.864, 0.9673], ["Si", 0.3655, 0.8605, 0.9774], ["Si", 0.0055, 0.3331, 0.9596], ["O", 0.7801, 0.6751, 0.3247], ["Hf", 0.4159, 0.6263, 0.8764], ["O", 0.1612, 0.1161, 0.5618], ["O", 0.3959, 0.9138, 0.346], ["Si", 0.123, 0.0469, 0.4502], ["Si", 0.6737, 0.7564, 0.6486], ["Hf", 0.3788, 0.8454, 0.6967], ["O", 0.3381, 0.3426, 0.3239], ["Si", 0.6493, 0.5361, 0.78], ["O", 0.2179, 0.8412, 0.7194], ["O", 0.9962, 0.9942, 0.4594], ["O", 0.3597, 0.1516, 0.47], ["O", 0.6884, 0.6964, 0.5265], ["O", 0.6829, 0.1404, 0.9045], ["O", 0.4031, 0.6962, 0.2174], ["O", 0.4533, 0.8888, 0.0755], ["O", 0.9126, 0.2352, 0.9475], ["O", 0.7034, 0.1656, 0.1477], ["O", 0.17, 0.6626, 0.5873], ["O", 0.8663, 0.9823, 0.039], ["O", 0.9594, 0.902, 0.263], ["O", 0.4676, 0.0893, 0.8631], ["O", 0.2617, 0.2417, 0.1022], ["O", 0.9008, 0.5909, 0.0714], ["Si", 0.5617, 0.9922, 0.6236], ["O", 0.5373, 0.6015, 0.998], ["O", 0.6058, 0.817, 0.3633], ["O", 0.4306, 0.8213, 0.8599], ["O", 0.206, 0.9375, 0.4495], ["O", 0.4259, 0.9962, 0.6363], ["O", 0.6342, 0.6721, 0.7467], ["O", 0.1078, 0.6102, 0.2536], ["O", 0.5647, 0.0108, 0.2443], ["O", 0.5949, 0.0317, 0.4984], ["O", 0.8091, 0.8682, 0.4289], ["O", 0.3608, 0.7888, 0.5309], ["O", 0.7628, 0.7867, 0.992], ["O", 0.8918, 0.4894, 0.2884], ["O", 0.5169, 0.2025, 0.2909], ["O", 0.6998, 0.4833, 0.3973], ["Hf", 0.4739, 0.0607, 0.395], ["Hf", 0.0082, 0.4991, 0.1731], ["O", 0.2046, 0.3142, 0.4953], ["O", 0.7, 0.5273, 0.1736], ["O", 0.5187, 0.4181, 0.2332], ["O", 0.2341, 0.5177, 0.4334], ["Hf", 0.2435, 0.6706, 0.1479], ["O", 0.3896, 0.6694, 0.71], ["Hf", 0.5175, 0.832, 0.2204], ["Hf", 0.0072, 0.6103, 0.9237], ["Si", 0.8987, 0.7989, 0.7491], ["Hf", 0.1273, 0.2158, 0.1949], ["O", 0.365, 0.2907, 0.9165], ["O", 0.3108, 0.7297, 0.9948], ["O", 0.9887, 0.8062, 0.0107], ["O", 0.0107, 0.7966, 0.6726], ["Hf", 0.7996, 0.1348, 0.0129], ["O", 0.6779, 0.4748, 0.6624], ["O", 0.613, 0.7151, 0.1546], ["Si", 0.4745, 0.3342, 0.3269], ["Si", 0.3027, 0.8482, 0.4226], ["O", 0.0019, 0.7675, 0.4318]]}, "structure_after_r2scan": {"lattice_angstrom": [[11.884, 0.168, -0.01], [0.168, 11.568, 0.012], [-0.01, 0.012, 12.029]], "sites_fractional": [["Hf", 0.7259, 0.6256, 0.029], ["O", 0.8953, 0.6864, 0.8197], ["O", 0.175, 0.8282, 0.149], ["Hf", 0.5951, 0.4775, 0.5184], ["O", 0.023, 0.3424, 0.1025], ["O", 0.1249, 0.6605, 0.8065], ["O", 0.6375, 0.0533, 0.7207], ["Si", 0.5823, 0.1348, 0.1836], ["O", 0.3139, 0.2445, 0.6738], ["O", 0.0613, 0.088, 0.1168], ["O", 0.7268, 0.5274, 0.8906], ["O", 0.971, 0.4561, 0.9043], ["O", 0.4862, 0.5982, 0.4696], ["O", 0.5718, 0.8501, 0.6427], ["Si", 0.717, 0.7656, 0.4053], ["Hf", 0.1207, 0.6601, 0.4162], ["Si", 0.9345, 0.889, 0.3948], ["O", 0.3466, 0.5134, 0.1019], ["Hf", 0.3514, 0.5975, 0.5587], ["Si", 0.2638, 0.2032, 0.5569], ["O", 0.3152, 0.489, 0.864], ["Hf", 0.4102, 0.3533, 0.7601], ["Si", 0.5872, 0.1358, 0.8196], ["O", 0.1352, 0.5574, 0.0457], ["O", 0.2483, 0.7424, 0.3598], ["O", 0.4133, 0.4547, 0.6206], ["O", 0.1297, 0.3793, 0.2877], ["Si", 0.227, 0.3878, 0.384], ["O", 0.8848, 0.9085, 0.8361], ["O", 0.7879, 0.8203, 0.6676], ["O", 0.1367, 0.3143, 0.9247], ["O", 0.1344, 0.1283, 0.338], ["Hf", 0.3691, 0.1237, 0.9891], ["Hf", 0.5058, 0.5682, 0.1545], ["O", 0.5224, 0.4937, 0.809], ["Si", 0.1304, 0.7427, 0.698], ["O", 0.4935, 0.1581, 0.0884], ["O", 0.2816, 0.9758, 0.9566], ["O", 0.5248, 0.3397, 0.456], ["Si", 0.764, 0.5359, 0.2925], ["Hf", 0.0379, 0.9205, 0.1257], ["O", 0.5504, 0.2596, 0.7678], ["Hf", 0.2637, 0.397, 0.9976], ["Si", 0.8676, 0.8619, 0.9618], ["Si", 0.3607, 0.8609, 0.9759], ["Si", 0.0082, 0.3352, 0.9604], ["O", 0.7766, 0.6731, 0.3217], ["Hf", 0.4176, 0.6237, 0.8743], ["O", 0.1566, 0.1167, 0.5613], ["O", 0.3924, 0.9185, 0.3452], ["Si", 0.1157, 0.051, 0.4495], ["Si", 0.6745, 0.7536, 0.6453], ["Hf", 0.3762, 0.8493, 0.699], ["O", 0.341, 0.3389, 0.325], ["Si", 0.6521, 0.5277, 0.7785], ["O", 0.2155, 0.8471, 0.7189], ["O", 0.9881, 0.0018, 0.455], ["O", 0.3587, 0.1433, 0.4723], ["O", 0.693, 0.6947, 0.5239], ["O", 0.6902, 0.1403, 0.909], ["O", 0.4033, 0.6971, 0.2141], ["O", 0.4423, 0.8998, 0.0756], ["O", 0.9144, 0.2383, 0.9506], ["O", 0.709, 0.1675, 0.1523], ["O", 0.1709, 0.6673, 0.5858], ["O", 0.8682, 0.9795, 0.039], ["O", 0.9549, 0.9027, 0.2619], ["O", 0.4806, 0.0771, 0.8769], ["O", 0.2628, 0.2362, 0.1039], ["O", 0.8993, 0.5921, 0.0698], ["Si", 0.5605, 0.993, 0.6304], ["O", 0.5394, 0.599, 0.9944], ["O", 0.5987, 0.8147, 0.3618], ["O", 0.4289, 0.8184, 0.8617], ["O", 0.1974, 0.9364, 0.4468], ["O", 0.4271, 0.0051, 0.6534], ["O", 0.6389, 0.6663, 0.7417], ["O", 0.1072, 0.6156, 0.2539], ["O", 0.5689, 0.0088, 0.2418], ["O", 0.5912, 0.0325, 0.5062], ["O", 0.8025, 0.8722, 0.423], ["O", 0.36, 0.7973, 0.5332], ["O", 0.7603, 0.7867, 0.9856], ["O", 0.8911, 0.4829, 0.2827], ["O", 0.5249, 0.2034, 0.2952], ["O", 0.7017, 0.4776, 0.3951], ["Hf", 0.4786, 0.0602, 0.3947], ["Hf", 0.0082, 0.5048, 0.1731], ["O", 0.2056, 0.3149, 0.4942], ["O", 0.6994, 0.5239, 0.171], ["O", 0.5203, 0.4248, 0.244], ["O", 0.2391, 0.5192, 0.4322], ["Hf", 0.2428, 0.6701, 0.1478], ["O", 0.3902, 0.6695, 0.7101], ["Hf", 0.5146, 0.8343, 0.2169], ["Hf", 0.0116, 0.6183, 0.9226], ["Si", 0.8958, 0.8032, 0.746], ["Hf", 0.1279, 0.2176, 0.1954], ["O", 0.3644, 0.2817, 0.9158], ["O", 0.3101, 0.7287, 0.9963], ["O", 0.9873, 0.7999, 0.0041], ["O", 0.0079, 0.8032, 0.6715], ["Hf", 0.804, 0.1392, 0.0177], ["O", 0.6814, 0.4633, 0.6629], ["O", 0.612, 0.7189, 0.1476], ["Si", 0.4768, 0.3358, 0.3322], ["Si", 0.302, 0.8519, 0.4226], ["O", 0.9989, 0.7702, 0.4333]]}, "run_times": ["r²SCAN and HSE06 on the channel's crystal in our DFT code (8 atoms): 40 s on 16 vCPUs (AMD EPYC).", "melt, quench and vibrations of the glass with PET-MAD, 6 runs (108 atoms): 848 to 2,033 s each on 4 vCPUs (AMD EPYC, Intel Xeon).", "r²SCAN relaxation of the glass in our DFT code, 6 runs (108 atoms): 125 to 521 s each on 16 vCPUs (AMD EPYC, Intel Xeon).", "levels of the glass in our DFT code, once with HSE06 and twice with dielectric-dependent PBE0, 6 runs (108 atoms): 339 to 556 s each on 16 vCPUs (AMD EPYC).", "melt and quench of the insulator on the channel with PET-MAD, 10 runs (230 atoms): 612 to 1,210 s each on 16 vCPUs (AMD EPYC, Intel Xeon).", "r²SCAN relaxation of the stack in our DFT code, 10 runs (230 atoms): 181 to 719 s each on 16 vCPUs (AMD EPYC, Intel Xeon)."]}